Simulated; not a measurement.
{"formula": "Ag10Si3S11", "space_group": "P-1", "property": "point defect", "of": {"defect": "Sr on Ag's site", "site": ["Ag", "2i", 0.3916, 0.9674, 0.2989]}, "method": {"name": "HSE06 supercell at one k-point, with the atoms held where r²SCAN left them after a search in PBEsol, and corrected for its size", "program": "VASP 6.6.1, with our DFT code for the band gap and the permittivities, and pydefect 0.10.1 for the correction"}, "notes": ["Only the nearest neighbours are listed, so longer bonds may be left out.", "A shallow level's depth isn't the hybrid's own, since the model takes its mass and permittivity from the study in r²SCAN.", "The remaining notes are on the crystal's structure and ground state.", "r²SCAN puts Cu's and Ag's filled d levels too high, so such a compound's gap is typically 0.6 to 1.1 eV too narrow, and can close."], "caution": "Some of these results are doubtful; see the notes after them.", "structure": {"cell": {"a": 6.433, "b": 12.389, "c": 13.569, "alpha": 68.7, "beta": 80.06, "gamma": 79.15}, "sites": [["Ag", "2i", 0.0087, 0.2668, 0.3129], ["Ag", "2i", 0.0588, 0.687, 0.4706], ["Ag", "2i", 0.1143, 0.9625, 0.6534], ["Ag", "2i", 0.2051, 0.5852, 0.0357], ["Ag", "2i", 0.2349, 0.4007, 0.8316], ["Ag", "2i", 0.2864, 0.8375, 0.1225], ["Ag", "2i", 0.2851, 0.3615, 0.6297], ["Ag", "2i", 0.3278, 0.0234, 0.9009], ["Ag", "2i", 0.3916, 0.9674, 0.2989], ["Ag", "2i", 0.3367, 0.7308, 0.8108], ["Si", "2i", 0.1938, 0.1793, 0.0639], ["Si", "2i", 0.3024, 0.5137, 0.3021], ["Si", "2i", 0.4845, 0.2094, 0.4604], ["S", "2i", 0.0168, 0.5258, 0.6647], ["S", "2i", 0.0312, 0.3285, 0.1049], ["S", "2i", 0.1053, 0.0175, 0.1782], ["S", "2i", 0.1111, 0.2021, 0.911], ["S", "2i", 0.1945, 0.8639, 0.5141], ["S", "2i", 0.285, 0.1564, 0.609], ["S", "2i", 0.3232, 0.6796, 0.3084], ["S", "2i", 0.3954, 0.1718, 0.3365], ["S", "2i", 0.4704, 0.4962, 0.1577], ["S", "2i", 0.4705, 0.8186, 0.9456], ["S", "2i", 0.4819, 0.3963, 0.4295]], "relaxed_in": "r²SCAN", "starting_structure": "a calculated one from the Materials Project"}, "values": {"host_band_gap_eV": 2.01, "stable_charges": [1, 0], "further_charges_may_be_stable": true, "transition_levels": [{"charges": "+1/0", "above_valence_band_eV": 1.98, "below_conduction_band_eV": 0.03, "kind": "shallow donor"}]}, "ground_state": {"method": "r²SCAN", "program": "our DFT code", "energy_above_hull_meV_per_atom": 0, "magnetic_order": "none"}, "notes_on_the_results": {"notes": ["Charges from +1 to −1 were calculated, in a supercell of 96 atoms whose images lie 12.8 Å apart. There, at one mean-value k-point, away from Γ, VASP relaxed twelve defect structures with PBEsol, and then, with r²SCAN, the best at each charge that the defect held. A relaxation stops, often at its first step in the second functional, once it is predicted to gain under 4 meV more in the first or 8 meV in the second, and that gain is counted. One that runs out of steps may have up to 50 meV left. The size correction (after Kumagai and Oba) uses a static permittivity of 11.3 to 14.7 by axis. Of three sites it is on the one that is lowest at a charge of +1, by 0.02 and 0.34 eV in PBEsol. Its other charges were started only there, and on another site its levels may differ. Of the ten sites that Ag has, only three were calculated.", "VASP then ran HSE06 on two of the defect's structures and on the perfect cell, with the atoms held. Those are the states that were stable in r²SCAN or might become so, and the hybrid hasn't tested any other charge. The valence-band top is the perfect cell's highest level, moved by r²SCAN's step from its k-point to the true top, and the gap of 2.0 eV is HSE06's by our DFT code.", "As the Fermi level rises through the gap, the defect's charge goes from +1 to 0. (+1/0) is shallow: no deeper state of its electron was found, and a hydrogen-like model with a calculated band mass of 0.3 free-electron masses binds it by roughly 0.025 eV. No negative state was found to be stable in the gap.", "Counting from the valence-band top, the study from r²SCAN's energies, in the same gap, has (+1/0) shallow, about 0.025 eV from the conduction-band bottom by a hydrogen-like model.", "At a charge of +1, it has 5 S at 2.87 to 3.16 Å and 1 Ag at 3.30 Å, where Ag had 4 S at 2.52 to 2.90 Å and 1 Ag at 2.96 Å.", "In HSE06 some of the charge is in a band at a charge of 0, so that state is left out.", "At a charge of −1 the extra electrons spread widely from each of the search's usual starting structures that settled in PBEsol, whose conduction band lies too low. So four distorted starting structures were relaxed again at a k-point where that band lies 0.39 eV higher. None gave a settled structure with those electrons localised in the gap. A DX centre isn't ruled out.", "These further numbers aren't settled. A state at a charge of 0 isn't counted, since some of the charge is in a band. If it is counted, then by HSE06's own states, at +1 and 0, (+1/0) lies 0.57 eV inside the conduction band. The energy of so spread an electron depends on the cell. At its one k-point, the perfect crystal's lowest empty level lies 0.40 eV above the conduction-band bottom, and the electron gains up to 0.07 eV by exchange with itself.", "The remaining notes are on the crystal's structure and ground state.", "The crystal's relaxation moved far from the starting structure."], "on_the_method": {"known_error": "Twenty donors' levels were 0.13 eV from measured ones on average, but the eight deeper than 0.1 eV were 0.3 off and the worst 1.2."}}, "run_times": {"this_property": ["Our DFT code, r²SCAN single point (48 atoms, 12 k-points): 7 s on 16 vCPUs (AMD EPYC).", "Our DFT code, HSE06 single point with band energies (48 atoms, 6 k-points, bands at 1 k-point): 4.8 min on 32 vCPUs (Intel Xeon).", "Our DFT code, r²SCAN single point with band energies (48 atoms, 30 k-points, bands at 4 k-points): 61 s on 16 vCPUs (Intel Xeon).", "Our DFT code, r²SCAN DFPT Γ-point phonons, permittivity and Born charges with their ground state (48 atoms, 24 k-points, further k-points of its own for the field's response): 38 min on 16 vCPUs (Intel Xeon).", "Our DFT code, r²SCAN DFPT Γ-point phonons with their ground state (48 atoms, 72 k-points): 70 min on 16 vCPUs (Intel Xeon).", "pydefect, finite-size charge corrections, 12 runs: 2 to 4 s each on 4 vCPUs, summing to 30 s.", "Its runs, timed or not, include those on the perfect crystal, and the semilocal search for the defect's structures."]}}